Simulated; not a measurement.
{"formula": "Cs2Cu2HfS4", "space_group": "C2/m", "property": "spin–orbit splittings at the band edges", "method": {"name": "r²SCAN with spin–orbit coupling", "program": "dft", "known_error": "In our tests on 11 semiconductors with no atom heavier than tellurium, r²SCAN's split-off energies were typically 5% under the measured ones (in Carrier and Wei, arXiv:cond-mat/0403409), while its gaps are usually too narrow, and its spin splittings have had only one test against measurement (Sakano et al., arXiv:1205.3005)."}, "notes": ["The bands, and so the gap, were made self-consistent with spin–orbit coupling, with no atom moved.", "The crystal has an inversion, which with time reversal keeps every level twofold, so no band's spins are split.", "Coordinates of k are in the reciprocal axes of the conventional cell.", "The remaining notes are on the crystal's structure and ground state.", "r²SCAN puts Cu's and Ag's filled d levels too high, so such a compound's gap is typically 0.6 to 1.1 eV too narrow, and can close."], "structure": {"cell": {"a": 14.12, "b": 3.851, "c": 8.067, "beta": 107.28}, "sites": [["Cs", "4i", 0.14, 0, 0.5632], ["Cu", "4i", 0.3201, 0, 0.0151], ["Hf", "2a", 0, 0, 0], ["S", "4i", 0.188, 0, 0.1532], ["S", "4i", 0.48, 0, 0.2048]], "relaxed_in": "r²SCAN", "starting_structure": "a calculated one from the Alexandria database"}, "values": {"r²SCAN_gap_without_the_coupling_eV": 0.34, "r²SCAN_gap_with_the_coupling_eV": 0.34, "valence_top_at": "zone-boundary point k = (0, 0, 0.5)", "conduction_bottom_at": "Γ", "valence_spin_splitting_meV": 0, "valence_spin_splitting_coefficient_α_eV_Å": 0, "conduction_spin_splitting_meV": 0, "conduction_spin_splitting_coefficient_α_eV_Å": 0}, "ground_state": {"method": "r²SCAN", "program": "dft", "energy_above_hull_meV_per_atom": 35, "magnetic_order": "none"}, "notes_on_the_results": {"notes": ["Without the coupling, neither edge is a threefold level that lies clear of the other bands, so no split-off energy is given."]}, "run_times": {"this_property": ["r²SCAN+SOC single point with band energies (9 atoms, 80 k-points, with a search for the band edges over many further k-points): 8 s on 16 vCPUs (AMD EPYC)."]}}